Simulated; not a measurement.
{"formula": "RbTlFeCl4", "space_group": "P-1", "property": "effective masses", "method": {"name": "r²SCAN+U+rVV10 without spin–orbit coupling or phonons, as the bare bands' conductivity masses, averaged over each edge's carriers at 300 K", "program": "The DFT code and BoltzTraP2 26.3.1"}, "notes": ["A carrier's mass is the harmonic mean over directions.", "The distance to the next band is the least at one k-point, among the states within 0.1 eV of the edge.", "Spin–orbit coupling on its heavy atoms can change the masses markedly.", "The moments are held in their order, which a real crystal may have lost at 300 K. Another order, even of nearly the same energy, can halve or double a heavy mass.", "Values are capped at 50 mₑ. A heavier mass is only rough, and the interpolation's noise can make it far too light.", "These masses can depend strongly on the U, and with the same U two codes differed by a quarter in one of our tests. Real carriers in such a crystal may hop as small polarons, which are left out.", "The remaining notes are on the crystal's structure and ground state.", "In our tests on five chlorides and bromides, the gap in r²SCAN with a U was up to 1.5 eV too narrow.", "r²SCAN+U+rVV10 can choose the wrong magnetic order, or give one to a crystal that really has none.", "With a U, an order of the d orbitals can distort a crystal far more than it really does."], "caution": "Some of these results are doubtful; see the notes after them.", "values": {"electron_mass_mₑ": "over 50", "electron_masses_by_direction_mₑ": {"at 12° from [110]": 33, "at 20° from [1−11]": "over 50", "at 16° from [1−1−1]": "over 50"}, "electron_density_of_states_mass_mₑ": 15, "effective_density_of_conduction_states_at_300_K_per_cm3": 1.4e+21, "distance_to_the_next_conduction_band_of_its_spin_eV": 0.0, "hole_mass_mₑ": "over 50", "hole_masses_by_direction_mₑ": {"at 21° from [111]": 44, "at 17° from [1−10]": "over 50", "at 19° from [11−1]": "over 50"}, "hole_density_of_states_mass_mₑ": 17, "effective_density_of_valence_states_at_300_K_per_cm3": 1.7e+21, "distance_to_the_next_valence_band_of_its_spin_eV": 0.0}, "structure": {"cell": {"a": 6.801, "b": 7.006, "c": 9.112, "alpha": 90.89, "beta": 110.19, "gamma": 90.76}, "sites": [["Rb", "2i", 0.1927, 0.2507, 0.0313], ["Tl", "2i", 0.3014, 0.2464, 0.5842], ["Fe", "2i", 0.2046, 0.7446, 0.7711], ["Cl", "2i", 0.0208, 0.9991, 0.2925], ["Cl", "2i", 0.0315, 0.5084, 0.2914], ["Cl", "2i", 0.3554, 0.742, 0.0428], ["Cl", "2i", 0.4324, 0.7783, 0.639]], "relaxed_in": "r²SCAN+U+rVV10 (U = 2.5 eV on Fe)", "starting_structure": "a calculated one from the Alexandria database"}, "ground_state": {"method": "r²SCAN+U+rVV10", "program": "dft", "energy_above_hull_meV_per_atom": 51, "magnetic_order": "antiferromagnetic"}, "notes_on_the_results": {"notes": ["Electrons: 33.3 mₑ at 12° from [110], 68 at 20° from [1−11] and 290 at 16° from [1−1−1], with a harmonic mean of 62. Their density-of-states mass, with all bands and valleys, is 14.5 mₑ. At the edge's own wavevector, the next band of its spin lies 0.04 eV higher. Among the states within 0.1 eV of the edge, that vertical distance falls to zero.", "Holes: 43.8 mₑ at 21° from [111], 93 at 17° from [1−10] and 250 at 19° from [11−1], with a harmonic mean of 80. Their density-of-states mass, with all bands and valleys, is 16.8 mₑ. At the edge's own wavevector, the next band of its spin lies 0.04 eV lower. Among the states within 0.1 eV of the edge, that vertical distance falls to zero.", "The magnetic cell is twice as large as the crystal's primitive cell. That folds the bands, so the next band can be the same one, brought from another wavevector.", "The remaining notes are on the crystal's structure and ground state.", "The crystal's relaxation began in space group P2_1/m with 14 atoms in the primitive cell, and didn't keep that symmetry."], "on_the_method": {"known_error": "We have no test on magnets or on bands as narrow as its electrons' and holes', whose masses depend strongly on the functional and the U, and whose real carriers often hop as small polarons."}}, "run_times": {"this_property": ["r²SCAN+U+rVV10 single point with band energies, 4 runs (28 atoms, 48 k-points, spin-polarised): from 48 s (bands at 37 k-points) to 7.5 min (bands at 320 k-points) on 16 vCPUs, summing to 16 min.", "BoltzTraP2, band interpolation and Boltzmann transport (28 atoms, 16 bands, 37 irreducible k-points): 3 s on 4 vCPUs (Intel Xeon).", "Together these used 4.2 vCPU-hours."]}}